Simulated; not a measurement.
{"formula": "Mo3FePtN", "space_group": "P2_13", "property": "electric field gradients and quadrupole couplings", "method": {"name": "r²SCAN", "program": "dft", "known_error": "In our tests on 74 crystals, none a known magnet or with a U, 83 quadrupole couplings lay typically 10% from the measured ones, but small ones can be far off, and in four salts with nearly degenerate d orbitals Fe's Mössbauer splittings were mostly 1.6 to 3 times too large."}, "notes": ["The gradients are for atoms at rest. Vzz is the tensor's principal value of largest size. A coupling is the size of eQVzz/h, for the isotope's tabulated quadrupole moment Q (Stone, IAEA, INDC(NDS)-0833, 2021).", "Spin–orbit coupling is left out, which can move the gradients at and beside Pt. In our tests it moved some heavy elements' by next to nothing, and Bi's in Bi₂Se₃ by over half.", "The gradients are those of the magnetic state, whose order, uneven filling of the orbitals or slight distortion can give a site a gradient or an asymmetry that the structure's symmetry forbids. Where it makes a site's atoms differ, the largest is given. An NQR line leaves out the hyperfine field of that order, which would split it.", "The remaining notes are on the crystal's structure and ground state.", "r²SCAN can give a metal moments that are too large, or that the real one lacks, and can choose the wrong order."], "caution": "Some of these results are doubtful; see the notes after them.", "values": {"sites": {"Mo": {"Vzz_1e21_V_per_m2": 6.52, "asymmetry": 0.27, "isotope": "95Mo", "quadrupole_coupling_size_MHz": 3.47, "highest_NQR_line_MHz": 1.03}, "Fe": {"Vzz_1e21_V_per_m2": -1.06, "asymmetry": 0.0}, "Pt": {"Vzz_1e21_V_per_m2": null}, "N": {"Vzz_1e21_V_per_m2": 0.14, "asymmetry": 0.0, "Vzz_axis": "along ⟨111⟩", "isotope": "14N", "quadrupole_coupling_size_MHz": 0.071, "highest_NQR_line_MHz": 0.054}}}, "structure": {"cell": {"a": 6.785}, "sites": [["Mo", "12b", 0.0385, 0.127, 0.8007], ["Fe", "4a", 0.18, 0.18, 0.18], ["Pt", "4a", 0.5656, 0.5656, 0.5656], ["N", "4a", 0.8738, 0.8738, 0.8738]], "relaxed_in": "r²SCAN", "starting_structure": "a calculated one from the Materials Project"}, "ground_state": {"method": "r²SCAN", "program": "dft", "energy_above_hull_meV_per_atom": 0, "magnetic_order": "ferromagnetic"}, "notes_on_the_results": {"notes": ["In 10²¹ V/m², Vzz comes out as +1.66 (asymmetry 0.00) at Pt. That isn't given as a value, since it's what is left of large parts that cancel, on which our codes have disagreed.", "Among the atoms of N, Vzz lies along 4 different directions.", "By Löwdin's projections, N's p orbital along the axis of Vzz holds 1.38 electrons, and the two across it 1.38 each on average. These counts move charge from anions to cations, so they compare only between sites with like neighbours, and to about 0.03 electron. In our tests an imbalance of under 0.2 electron followed the gradient poorly.", "At Mo and Fe, a coarser mesh of k-points may change the gradient by up to a quarter, or by 0.04 × 10²¹ V/m² where it is small."]}, "run_times": {"this_property": ["r²SCAN single point with electric field gradients, 2 runs (24 atoms, spin-polarised): 1.7 min (686 k-points) and 1.9 min (432 k-points) on 16 vCPUs.", "r²SCAN single point (24 atoms, 432 k-points, spin-polarised): 3.4 min on 16 vCPUs (Intel Xeon).", "Together these used 1.8 vCPU-hours."]}}